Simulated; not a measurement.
{"material": "amorphous C₈₀H₂₀ at 2.310 g/cm³", "family": "covalent amorphous films", "design": {"base": "C", "second": "H", "second_percent": 20, "third": null, "third_percent": 0, "fourth": null, "fourth_percent": 0, "packing": 76}, "nominal_atomic_percent": {"C": 80.0, "H": 20.0}, "method": "One cell of this glass, which learned potentials quenched from the melt and DFT then relaxed. One cell's values scatter about the glass's. Springs hindered gas molecules from forming while it was hot, and where there is Si they also hinder any O from bonding to C or H. The density is an input. So fast a quench leaves far more dangling bonds than a real film has, and the composition may really crystallise or unmix. VASP then calculated the cells in r²SCAN+rVV10 at one k-point, without spin. A cell counts as relaxed if no force is over 0.15 eV/Å. A learned potential proposes how the ions follow a strain or a field, and directions in which it slides are pinned. That can leave one cell's modulus a fifth too high. The moduli are Voigt's averages, an upper bound. Neighbours are counted within 0.4 Å of the sum of their covalent radii but not across four-membered rings, and their means are over the atoms other than hydrogen. The mean bond length averages each kind of bond's median, and leaves out bonds to hydrogen. The formation energy is from the elements' crystals and molecules, whose runs had their own cutoff and k-meshes, with no correction. The electrons' responses are plain r²SCAN's. The spectrum is of independent electrons on a finer mesh, with the empty bands raised by HSE06's shift. The index is at 633 nm, from ε∞ in a finite field, with that spectrum's dispersion. A defect's absorption can pull a cell's index below √ε∞.", "check_against_measurements": {"summary": "Against measurements on deposited films, at their measured densities, this method's mean error, and its root-mean-square error in a change, were: Young's modulus 15% high and 31% (9 cases, and 4 with no value); index 31% high and 76% (10 cases, and 7 with no value); dielectric constant κ 4% low and 23% (13 cases, and 1 with no value). Over amorphous materials of all sorts, they were 1% high and 2% for 50 bond lengths, and 1% high and 13% for 53 coordination numbers. The index did no better than predicting no change. No formation energy or thermal conductivity was compared.", "properties": {"Young's modulus": {"bar": "missed, with an error in a change of 31%, against a bar of 22% and 143% for predicting no change", "least_change_taken_as_resolved": "37%"}, "dielectric constant κ": {"bar": "missed, with an error in a change of 23%, against a bar of 15% and 40% for predicting no change", "least_change_taken_as_resolved": "27%"}, "mean bond length": {"bar": "missed, with an error in a change of 2.7% among films, against a bar of 2% and 22% for predicting no change", "least_change_taken_as_resolved": "4%"}, "mean coordination number": {"bar": "missed, with an error in a change of 13% (15% among films), against a bar of 10% and 69% for predicting no change", "least_change_taken_as_resolved": "17%"}}, "failed": {"refractive index": "an error in a change of 76%, against a bar of 3.5% and 18% for predicting no change"}}, "atoms_in_the_cell": {"C": 91, "H": 22}, "density_g_per_cm3": 2.31, "youngs_modulus_gpa": 291.127, "mean_coordination": 3.275, "mean_bond_length_angstrom": 1.461, "formation_energy_ev_per_atom": 0.402, "pressure_gpa": 5.69, "bulk_modulus_gpa": 172.942, "shear_modulus_gpa": 119.37, "hse06_gap_between_levels_at_gamma_ev": 0.986, "failures": ["It gave no response to a field. Its ε∞ was very uneven or far too large, as a level in the gap can make it, and is left out."], "structure_from_the_learned_potential": {"cubic_cell_side_angstrom": 9.29, "positions_angstrom": {"C": [[8.284, 6.256, 8.303], [4.041, 6.09, 0.569], [4.734, 2.736, 7.818], [1.396, 2.61, 6.449], [5.988, 2.146, 7.866], [7.145, 2.943, 8.126], [7.301, 9.172, 0.593], [4.053, 6.192, 7.048], [2.164, 5.445, 3.847], [9.13, 3.885, 1.925], [8.807, 5.748, 5.913], [5.782, 4.881, 8.338], [3.967, 3.71, 1.191], [0.62, 4.944, 6.39], [3.471, 1.967, 7.779], [0.987, 7.696, 3.849], [6.57, 6.921, 6.809], [1.039, 4.992, 7.675], [1.824, 2.46, 1.329], [4.679, 4.084, 7.878], [0.812, 6.19, 3.594], [4.919, 4.207, 4.114], [5.455, 6.584, 1.182], [0.847, 8.009, 5.302], [1.879, 7.223, 0.241], [3.762, 3.783, 4.778], [9.036, 2.034, 6.534], [8.807, 5.805, 4.414], [4.147, 9.227, 4.7], [8.523, 8.455, 0.825], [5.596, 0.003, 6.694], [4.081, 1.37, 1.783], [6.989, 2.923, 5.213], [2.829, 0.044, 4.192], [3.381, 6.025, 3.319], [3.544, 4.855, 7.549], [1.429, 3.935, 5.681], [3.24, 7.266, 0.453], [1.357, 8.248, 8.797], [1.187, 3.784, 1.549], [3.929, 8.433, 0.738], [7.058, 4.223, 8.586], [4.605, 7.99, 2.799], [1.048, 6.059, 0.688], [1.414, 1.328, 2.295], [1.945, 1.076, 4.572], [3.284, 4.902, 0.953], [9.239, 2.377, 8.969], [8.44, 3.178, 2.917], [5.342, 6.077, 9.1], [5.476, 1.275, 1.279], [3.316, 2.568, 1.423], [0.244, 5.569, 8.724], [8.512, 2.515, 7.869], [7.141, 3.801, 3.081], [6.198, 0.744, 7.686], [8.281, 5.079, 1.472], [0.041, 9.047, 5.584], [2.33, 4.303, 7.824], [0.057, 8.638, 8.934], [0.97, 1.624, 3.649], [5.215, 8.063, 1.454], [4.739, 5.332, 3.246], [2.255, 8.346, 3.206], [1.898, 4.9, 1.066], [5.794, 5.666, 2.312], [8.542, 7.483, 1.775], [7.901, 6.212, 6.851], [6.201, 9.256, 1.603], [5.479, 6.329, 7.648], [7.289, 0.218, 8.533], [2.087, 0.137, 2.079], [4.399, 0.423, 5.984], [8.608, 0.022, 7.979], [6.975, 4.904, 2.239], [6.433, 0.074, 3.18], [8.333, 2.464, 5.21], [5.145, 8.763, 3.735], [2.406, 4.322, 4.694], [3.356, 1.204, 6.526], [2.163, 2.794, 7.907], [0.038, 6.273, 1.835], [6.285, 3.551, 4.156], [3.341, 7.353, 2.971], [9.059, 2.388, 3.951], [8.128, 5.052, 9.193], [6.438, 8.134, 6.257], [1.387, 2.158, 9.077], [9.046, 0.531, 6.723], [2.225, 1.581, 5.827], [3.286, 0.217, 1.305]], "H": [[7.27, 8.434, 5.635], [1.572, 1.092, 8.986], [8.886, 0.192, 4.697], [3.516, 1.259, 8.613], [6.116, 2.085, 1.617], [8.007, 6.457, 4.071], [5.042, 3.708, 1.196], [0.148, 8.198, 3.369], [7.977, 7.182, 8.723], [8.688, 2.37, 0.602], [3.434, 7.045, 7.322], [6.563, 1.113, 3.463], [6.456, 2.864, 6.135], [5.398, 1.353, 0.217], [7.688, 7.467, 2.437], [4.06, 1.354, 2.881], [4.114, 6.149, 5.958], [3.909, 2.975, 5.463], [1.479, 7.525, 6.032], [7.31, 8.836, 3.544], [1.999, 8.763, 8.09], [8.552, 4.803, 4.122]]}}, "structure_relaxed_by_dft": {"cubic_cell_side_angstrom": 9.29, "positions_angstrom": {"C": [[8.281, 6.277, 8.334], [4.061, 6.09, 0.542], [4.76, 2.756, 7.834], [1.735, 2.801, 6.452], [5.979, 2.147, 7.885], [7.143, 2.95, 8.132], [7.312, 9.174, 0.65], [4.114, 6.245, 7.015], [2.144, 5.433, 3.783], [9.13, 3.878, 1.929], [8.858, 5.733, 5.951], [5.828, 4.904, 8.322], [3.975, 3.683, 1.147], [0.728, 5.0, 6.446], [3.514, 1.986, 7.831], [0.998, 7.702, 3.833], [6.63, 6.937, 6.81], [1.122, 5.077, 7.732], [1.806, 2.45, 1.315], [4.73, 4.124, 7.822], [0.781, 6.197, 3.553], [4.886, 4.215, 4.045], [5.486, 6.593, 1.164], [0.839, 8.02, 5.286], [1.886, 7.229, 0.259], [3.731, 3.771, 4.692], [8.617, 1.789, 6.483], [8.82, 5.773, 4.443], [4.128, 9.2, 4.74], [8.542, 8.45, 0.873], [5.608, 9.278, 6.726], [4.082, 1.367, 1.827], [6.871, 2.889, 5.156], [2.814, 0.047, 4.226], [3.365, 6.023, 3.272], [3.615, 4.898, 7.497], [1.491, 3.957, 5.706], [3.255, 7.261, 0.482], [1.378, 8.241, 8.8], [1.178, 3.779, 1.553], [3.944, 8.449, 0.726], [7.095, 4.236, 8.58], [4.602, 7.979, 2.793], [1.052, 6.075, 0.721], [1.394, 1.32, 2.29], [1.946, 1.112, 4.592], [3.285, 4.879, 0.874], [9.256, 2.381, 8.88], [8.405, 3.147, 2.911], [5.364, 6.096, 9.085], [5.482, 1.279, 1.321], [3.31, 2.556, 1.42], [0.259, 5.592, 8.767], [8.447, 2.434, 7.808], [7.127, 3.786, 3.049], [6.189, 0.723, 7.743], [8.297, 5.079, 1.486], [9.205, 8.947, 5.543], [2.408, 4.383, 7.943], [0.067, 8.631, 8.956], [0.941, 1.613, 3.66], [5.221, 8.07, 1.451], [4.719, 5.346, 3.206], [2.264, 8.355, 3.206], [1.895, 4.893, 1.051], [5.812, 5.687, 2.294], [8.554, 7.484, 1.821], [7.946, 6.211, 6.865], [6.204, 9.257, 1.648], [5.523, 6.367, 7.644], [7.279, 0.202, 8.589], [2.062, 0.142, 2.046], [4.412, 0.401, 6.024], [8.599, 9.274, 8.027], [6.982, 4.921, 2.234], [6.414, 0.06, 3.218], [8.198, 2.359, 5.16], [5.115, 8.742, 3.75], [2.39, 4.313, 4.6], [3.391, 1.195, 6.578], [2.233, 2.866, 7.937], [0.054, 6.259, 1.899], [6.227, 3.549, 4.101], [3.321, 7.354, 2.915], [8.985, 2.311, 3.939], [8.169, 5.054, 9.201], [6.446, 8.143, 6.244], [1.395, 2.166, 9.04], [8.909, 0.462, 6.686], [2.289, 1.638, 5.848], [3.293, 0.22, 1.318]], "H": [[7.185, 8.445, 5.514], [1.606, 1.103, 8.922], [8.721, 0.055, 4.659], [3.583, 1.297, 8.679], [6.122, 2.095, 1.654], [7.971, 6.385, 4.128], [5.053, 3.693, 1.188], [0.163, 8.222, 3.354], [7.903, 7.18, 8.754], [8.714, 2.49, 0.522], [3.495, 7.095, 7.314], [6.54, 1.101, 3.515], [6.314, 2.807, 6.067], [5.395, 1.343, 0.256], [7.71, 7.477, 2.498], [4.049, 1.369, 2.927], [4.179, 6.246, 5.92], [3.882, 2.931, 5.342], [1.508, 7.606, 6.037], [7.287, 8.817, 3.588], [2.031, 8.773, 8.11], [8.602, 4.753, 4.17]]}}, "run_times": ["melt and quenches on learned NEPs in LAMMPS, and an anneal on PET-MAD-S 1.6, 6 runs (113 to 119 atoms): 3,321 to 5,335 s each on 4 vCPUs (Intel Xeon).", "r²SCAN+rVV10 relaxation in VASP, 5 runs (113 to 119 atoms): 345 to 608 s each on 16 vCPUs (AMD EPYC, Intel Xeon).", "r²SCAN response to a field in VASP, with no result, 3 runs: 49 to 3,457 s each on 16 vCPUs (AMD EPYC).", "r²SCAN+rVV10 elastic constants in VASP, 5 runs (113 to 119 atoms): 579 to 840 s each on 16 vCPUs (AMD EPYC).", "HSE06 levels in VASP, 4 runs (113 to 119 atoms): 47 to 318 s each on 16 vCPUs (AMD EPYC, Intel Xeon).", "r²SCAN optical spectrum in VASP, 4 runs (113 to 119 atoms): 203 to 501 s each on 16 vCPUs (AMD EPYC).", "r²SCAN response to a field in VASP (113 atoms): 1,530 s on 16 vCPUs (AMD EPYC).", "r²SCAN+rVV10 force constants in VASP (113 atoms): 793 s on 16 vCPUs (AMD EPYC)."]}